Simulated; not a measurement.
{"formula": "HgV4O10", "space_group": "C2/m", "property": "band gap", "method": {"name": "HSE06, without phonons or spin–orbit coupling", "program": "dft", "known_error": "In our tests HSE06 and r²SCAN disagreed on which magnets are half-metals, as on Co₂MnSi and Co₂FeSi, and we have no test of one spin's gap against measurement."}, "notes": ["HSE06 exaggerates a metal's splitting of the spins, and can make a half-metal of one that really has no such gap, or no moments.", "The calculation keeps the crystal's symmetry, so it could miss a gap that needs orbitals or charges to order, or atoms to pair.", "The remaining notes are on the crystal's structure and ground state.", "r²SCAN+U can choose the wrong magnetic order, or give one to a crystal that really has none.", "A U can give moments to a compound with one d electron that really has none, as it does the metal SrVO₃, and VO₂, whose ions really pair."], "caution": "The crystal's structure or ground state is in some doubt; see the notes after the results.", "values": {"band_gap_eV": 0.0, "gap_of_one_spin_eV": 3.04, "sizes_of_the_largest_moments_within_atomic_spheres_μB": {"V": 0.39}}, "structure": {"cell": {"a": 22.547, "b": 3.608, "c": 9.617, "beta": 92.05}, "sites": [["Hg", "4i", 0.0182, 0, 0.1262], ["V", "4i", 0.105, 0, 0.441], ["V", "4i", 0.2428, 0, 0.2693], ["V", "4i", 0.3124, 0, 0.9646], ["V", "4i", 0.3789, 0, 0.3007], ["O", "4i", 0.0433, 0, 0.3411], ["O", "4i", 0.1265, 0, 0.6456], ["O", "4i", 0.1619, 0, 0.3385], ["O", "4i", 0.2103, 0, 0.04], ["O", "4i", 0.2701, 0, 0.7808], ["O", "4i", 0.2808, 0, 0.4115], ["O", "4i", 0.3199, 0, 0.1672], ["O", "4i", 0.3805, 0, 0.926], ["O", "4i", 0.4002, 0, 0.5006], ["O", "4i", 0.4381, 0, 0.215]], "relaxed_in": "r²SCAN+U (U = 1 eV on V)", "starting_structure": "a calculated one from the Materials Project"}, "ground_state": {"method": "r²SCAN+U", "program": "dft", "energy_above_hull_meV_per_atom": 3, "band_gap_eV": 0.0, "band_gap_with_spin_orbit_eV": 0.0, "magnetic_order": "ferromagnetic", "kind_of_order_is_decided_in_this_method": false}, "notes_on_the_results": {"notes": ["It is a half-metal in HSE06: the minority spin has a gap of 3.04 eV, with the Fermi level about 1.8 eV above the gap's lower edge.", "In r²SCAN+U it is a half-metal too.", "The remaining notes are on the crystal's structure and ground state.", "The magnetic order is undecided, since the lowest states are too close to rank with confidence.", "The ground state's Fermi level lies about 0.8 eV above a gap of about 0.7 eV, with 2 electrons between them for every 30 atoms.", "The crystal comes out as a metal with its U, which suits insulators: a U favours moments, and an order of charges or orbitals that would open a gap can be missed."]}, "run_times": {"this_property": ["HSE06 single point with band energies, 2 runs (30 atoms, 60 k-points, bands at 5 k-points, spin-polarised): 92 s to 2.2 min each on 32 vCPUs (AMD EPYC).", "PBEsol+U single point, 2 runs (30 atoms, 10 k-points, spin-polarised): 16 s each on 4 vCPUs (AMD EPYC).", "PBEsol+U search for the lowest filling of the orbitals (30 atoms, 10 k-points, spin-polarised, light settings): 5.2 min on 4 vCPUs (AMD EPYC).", "Together these used 2.4 vCPU-hours."]}}